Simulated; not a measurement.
{"formula": "MgMoO4", "space_group": "C2/c", "property": "Bader charges", "method": {"name": "r²SCAN+rVV10, with Bader's analysis of the density", "program": "our DFT code", "known_error": "In our tests on over 100 crystals, our DFT code's and VASP's mean charges of an element differed by 0.01 e in the median, and by about 0.3 e at most, in perchlorates, where our DFT code's match a calculation with all the electrons."}, "notes": ["Sites are numbered by element in the order of the structure's list, and are given only where an element's atoms differ by 0.05 e or more.", "A Bader charge is not an oxidation state: in a salt it's usually smaller, and in an alloy it also counts how the atoms share the space.", "Our own script averages the atoms' charges, and gives any maximum of the density on a bond between two like atoms of a non-metal or metalloid to those atoms.", "The remaining notes are on the crystal's structure and ground state.", "In a wide-gap oxide of Ti, V, Nb, Ta, Mo or W, the gap in r²SCAN+rVV10 is typically 0 to 15% below the measured edge of absorption, by our tests."], "caution": "The crystal's structure or ground state is in some doubt; see the notes after the results.", "structure": {"cell": {"a": 6.279, "b": 12.014, "c": 4.828, "beta": 130.02}, "sites": [["Mg", "4e", 0, 0.0901, 0.25], ["Mo", "4e", 0, 0.5992, 0.25], ["O", "8f", 0.2171, 0.3175, 0.7317], ["O", "8f", 0.2441, 0.4587, 0.2203]], "relaxed_in": "r²SCAN+rVV10", "starting_structure": "a calculated one from the Alexandria database"}, "values": {"mean_charges_e": {"Mg": 1.78, "Mo": 2.81, "O": -1.15}, "charges_of_unlike_sites_e": {"O1": -1.02, "O2": -1.27}, "mean_basin_volumes_Å3": {"Mg": 4.8, "Mo": 9.1, "O": 14.0}}, "ground_state": {"method": "r²SCAN+rVV10", "program": "our DFT code", "energy_above_hull_meV_per_atom": 45, "magnetic_order": "none"}, "notes_on_the_results": {"notes": ["The remaining notes are on the crystal's structure and ground state.", "The crystal lies 45 meV per atom above another structure of this formula, one built by analogy with a form of ZnMoO₄, in space group P2/c.", "Another structure of this formula, a measured one (COD 2300504) in space group C2/m, lies 27 meV per atom below the crystal."]}, "run_times": {"this_property": ["Our DFT code, r²SCAN+rVV10 single point with Bader charges (12 atoms, 252 k-points): 7 s on 16 vCPUs (AMD EPYC)."]}}